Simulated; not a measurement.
{"formula": "Ag2In2Te3S", "space_group": "C2", "property": "point defect", "of": {"defect": "Tb on Ag's site"}, "method": {"name": "r²SCAN+rVV10 supercell at one k-point, searched from several starting structures in PBEsol, corrected for its size, and set against HSE06's band edges, with the 4f electrons of Tb held in the core, as many as Tb³⁺ has", "program": "VASP 6.6.1, with our DFT code for the band edges and the permittivity, and pydefect 0.10.1 for the correction", "known_error": "This sort of defect wasn't checked systematically, but donors' levels deeper than 0.1 eV were 0.4 eV from measured ones on average, and anion vacancies' 0.6 eV; any level at which the 4f shell of Tb gains or loses an electron is missing, and so is any charge that needs one; formation energies were 0.5 eV off for Schottky and Frenkel pairs, nearly all in halides, and a like calculation of neutral oxygen vacancies was 0.8 eV off."}, "notes": ["Charges from +2 to 0 were calculated, in a supercell of 48 atoms whose images lie 11.8 Å apart. There, at one mean-value k-point, away from Γ, VASP relaxed eight defect structures with PBEsol, and then, with r²SCAN+rVV10, the best at each charge that the defect held. A relaxation stops, often at its first step in the second functional, once it is predicted to gain under 4 meV more in the first or 8 meV in the second, and that gain is counted. One that runs out of steps may have up to 50 meV left. The size correction (after Kumagai and Oba) uses a static permittivity of 11.6 to 12.4 by axis.", "Only the nearest neighbours are listed, so longer bonds may be left out.", "The remaining notes are on the crystal's structure and ground state.", "r²SCAN+rVV10 puts Cu's and Ag's filled d levels too high, so such a compound's gap is typically 0.6 to 1.1 eV too narrow, and can close.", "With spin–orbit coupling a gap in r²SCAN+rVV10 is usually too narrow, so it needn't be nearer the real one than the gap without."], "caution": "Some of these results are doubtful; see the notes after them.", "structure": {"cell": {"a": 13.753, "b": 6.366, "c": 6.272, "beta": 116.12}, "sites": [["Ag", "4c", 0.1113, 0, 0.8247], ["In", "4c", 0.1216, 0.4691, 0.3816], ["Te", "2a", 0, 0.735, 0], ["Te", "4c", 0.248, 0.2225, 0.2353], ["S", "2b", 0, 0.2532, 0.5]], "relaxed_in": "r²SCAN+rVV10", "starting_structure": "a calculated one, made by putting other elements into a structure from the Materials Project or the Crystallography Open Database and relaxing it with the learned potential PET-OMat"}, "values": {"host_band_gap_eV": 1.06, "stable_charges": [2, 1, 0], "further_charges_may_be_stable": true, "transition_levels": [{"charges": "+2/+1", "above_valence_band_eV": 1.02, "below_conduction_band_eV": 0.04, "kind": "shallow donor"}, {"charges": "+1/0", "above_valence_band_eV": 1.05, "below_conduction_band_eV": 0.01, "kind": "shallow donor"}], "formation_energy_with_fermi_level_at_valence_band_top_eV": {"+2": 1.49, "+1": 2.52, "0": 3.57}, "formation_energy_with_fermi_level_in_mid_gap_eV": 2.56, "growth_for_these_energies": {"favours_the_defect": "most", "chemical_potentials_from_elements_at_0_K_eV": {"Tb": -4.98, "Ag": 0.0}, "in_equilibrium_with": ["the phases into which the crystal would decompose, in its place", "elemental Ag", "solid Ag₂Te from the Materials Project", "solid AgIn₅S₈ from the Materials Project", "solid AgInTe₂ from the Materials Project", "solid Tb₃InS₆ from the Materials Project"]}}, "ground_state": {"method": "r²SCAN+rVV10", "program": "our DFT code", "energy_above_hull_meV_per_atom": 22, "magnetic_order": "none"}, "notes_on_the_results": {"notes": ["Aligned by the mean electrostatic potential, HSE06's valence-band top lies 0.29 eV below r²SCAN+rVV10's, and its conduction-band bottom 0.18 eV above r²SCAN+rVV10's, whose gap is 0.59 eV with the supercell's settings. These values leave out spin–orbit coupling, which narrows the ground state's gap by 0.11 eV. Unless it is said below, a deep level stays put while those edges move, so its depth changes by that edge's shift.", "The level (+2/+1) is shallow: no deeper state of its electron was found by a search that began in PBEsol, and a hydrogen-like model with a calculated band mass of 0.1 free-electron masses binds it by roughly 0.04 eV. The level (+1/0) is shallow: no deeper state of its electron was found by a search that began in PBEsol, and a hydrogen-like model with a calculated band mass of 0.1 free-electron masses binds it by roughly 0.01 eV.", "At a charge of +2, it has 1 S at 2.61 Å and 3 Te at 2.92 to 2.96 Å, where Ag had 1 S at 2.52 Å and 3 Te at 2.77 to 2.81 Å, and lies 0.3 Å off the site.", "These energies put the crystal 22 meV per atom above its competing phases of other formulas, which is within the functional's error, so it is taken as level with them, which narrows the chemical potentials' range or fixes them.", "The 4f electrons of Tb are held in the core, so any band edge, level or trapping that they would bring is left out. No run was made at a negative charge, since the search stops where PBEsol shows no level of the defect's own for more electrons, so such a state isn't ruled out."]}, "run_times": {"this_property": ["Our DFT code, r²SCAN single point, 2 runs (8 atoms): 9 s (36 k-points) and 50 s (147 k-points) on 4 vCPUs.", "Our DFT code, r²SCAN single point with band energies, 3 runs (8 atoms): from 18 s (96 k-points, bands at 5 k-points) to 88 s (96 k-points, bands at 141 k-points) on 4 vCPUs, summing to 2.1 min.", "Our DFT code, HSE06 single point with band energies (8 atoms, 60 k-points, bands at 1 k-point): 2.1 min on 16 vCPUs (AMD EPYC).", "Our DFT code, HSE06 single point (8 atoms, 60 k-points): 2.0 min on 16 vCPUs (AMD EPYC).", "Our DFT code, r²SCAN DFPT Γ-point phonons, permittivity and Born charges with their ground state (8 atoms, 147 k-points, further k-points of its own for the field's response): 9.1 min on 4 vCPUs (Intel Xeon 6975P-C).", "pydefect, finite-size charge corrections, 5 runs: 2 to 3 s each on 4 vCPUs (AMD EPYC), summing to 11 s.", "Its runs, timed or not, include those on the perfect crystal, and any on an element, but not those behind its hull of competing phases."]}}